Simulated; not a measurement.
{"material": "amorphous TiZrO₄ on Si", "family": "amorphous insulators on silicon, germanium and other cubic channels", "design": {"channel": "Si", "host": "Ti", "guest": "Zr", "share": 0.5, "nitrogen": 0}, "what": "one periodic stack of amorphous TiZrO₄ and Si(001), with two interfaces", "formula": "Ti19Zr19O92Si88", "method": "A stack is periodic, with two abrupt interfaces on Si(001), and has no native oxide, interlayer, hydrogen or fixed charge. The insulator has just enough extra anions to take the electrons of the faces' cut bonds. The insulator was melted and quenched between the faces by the learned potential PET-MAD, with every mass set to 25 u, under restraints that keep the channel whole, its back bonds free of anions, the anions apart and the film unpolarised. Then r²SCAN relaxed it for up to about eight steps at one k-point, with the channel's inner planes held, and lined up the two sides by the potentials at their atoms. The insulator's edges are medians over 6 cells of the glass alone, which PET-MAD quenched and r²SCAN relaxed. They are from PBE0 with 1/ε∞ of exact exchange, in one snapshot of PET-MAD's zero-point and 300 K vibrations. The channel's edges are HSE06's at r²SCAN's lattice, with the valence edge raised as spin–orbit coupling raises r²SCAN's. The code is our DFT code, but for the channel's lattice and spin–orbit shift and the glass's ε∞, which are VASP's.", "check_against_measurements": {"summary": "This method failed its check, against internal photoemission from one group on 12 channels and photoemission from seven groups on silicon. Between channels, a change in the insulator's conduction edge over the channel's valence edge was 0.68 eV off (root mean square), where 0.5 was allowed and predicting no change gives 0.70. A change of insulator was 0.69 eV off for electrons, against 0.64, and 0.87 for holes, against 0.92. Without silica, both were about twice as far off as predicting no change. Against internal photoemission, the conduction edges of insulators other than silica lay 0.5 eV too low on silicon, on average, and 0.5 eV too high on germanium. Barriers for holes were 0.7 eV too high on average, and Al₂O₃'s and HfO₂'s on silicon 0.9 to 2.3 eV too high. Nine of the alloy channels weren't compared, SiGe among them. The channel's gap, which the barrier for electrons subtracts, is unchecked, as are the density, the permittivity and the bonds.", "properties": {}}, "caveats": ["The potential feels no long-range field, and it sets where the ions near the interface end up, and so the interface's dipole. Melting eight pairs again in r²SCAN moved their mean barriers by up to 0.7 eV, and the standard errors leave that out.", "A stack has a gap if r²SCAN gives it over 0.3 eV at its one k-point. The others are averaged in, and the mean is unsound if they are the majority.", "By our own rule, a cell is partly crystallised if its cations' strongest Bragg peak is over half a perfect crystal's. Glassy ones have 0.15 to 0.4 of it, and some lie between.", "The hybrid's gaps of these glasses can miss those of real films by about 2 eV either way. Silica's is 9.9 eV against a measured 8.9 (Afanas'ev and Stesmans, 2000)."], "against_photoemission": "This very pair wasn't compared. In the check's TiO₂ on Si, the barrier for holes is 1.13 eV above one group's measured value. In the check's ZrO₂ on Si, the insulator's conduction edge over the channel's valence edge is 0.57 eV below the median of 3 series of measurements (whose values span 1.0 eV), and the barrier for holes is 0.30 eV above the median of 3 series of measurements (whose values span 0.6 eV). This design may miss by another amount.", "this_stack": {"electron_barrier_ev": 0.322, "hole_barrier_ev": 3.597, "r2scan_gap_at_one_k_point_ev": 0.396}, "mean_of_all_stacks": {"electron_barrier_ev": 0.353, "hole_barrier_ev": 3.566, "percent_with_a_gap": 70.0}, "partly_crystallised": false, "strongest_bragg_peak_of_the_cations": 0.26, "mean_atom_of_the_channel_faces": {"bonds_to_insulator_anions": 2.0, "bonds_to_insulator_cations": 0.0, "bonds_along_the_face": 0.0, "share_with_under_four_bonds": 0.0}, "largest_force_left_ev_angstrom": 0.096, "quench_ps": 13.8, "structure_from_learned_potential": {"lattice_angstrom": [[10.88, 0.0, 0.0], [0.0, 10.88, 0.0], [0.0, 0.0, 30.44]], "sites_fractional": [["Si", 0.0394, 0.0098, 0.4477], ["Si", 0.2359, 0.2325, 0.4451], ["Si", 0.9914, 0.4637, 0.4544], ["Si", 0.2707, 0.7678, 0.4426], ["Si", 0.4736, 0.9747, 0.444], ["Si", 0.7772, 0.2618, 0.4487], ["Si", 0.5245, 0.5301, 0.4502], ["Si", 0.7356, 0.7344, 0.4491], ["Si", 0.1266, 0.374, 0.4021], ["Si", 0.3788, 0.1263, 0.4012], ["Si", 0.1297, 0.872, 0.3987], ["Si", 0.3815, 0.6232, 0.4018], ["Si", 0.6285, 0.3752, 0.4071], ["Si", 0.8822, 0.117, 0.4051], ["Si", 0.6266, 0.872, 0.4026], ["Si", 0.8841, 0.6206, 0.4091], ["Si", 0.9995, 0.2477, 0.358], ["Si", 0.2519, 0.0031, 0.3561], ["Si", 0.9978, 0.7456, 0.359], ["Si", 0.2511, 0.5006, 0.3582], ["Si", 0.5047, 0.2546, 0.359], ["Si", 0.7515, 0.0001, 0.359], ["Si", 0.5017, 0.7504, 0.3567], ["Si", 0.7538, 0.5008, 0.3606], ["Si", 0.125, 0.125, 0.3127], ["Si", 0.375, 0.375, 0.3127], ["Si", 0.125, 0.625, 0.3127], ["Si", 0.375, 0.875, 0.3127], ["Si", 0.625, 0.125, 0.3127], ["Si", 0.875, 0.375, 0.3127], ["Si", 0.625, 0.625, 0.3127], ["Si", 0.875, 0.875, 0.3127], ["Si", 0.0, 0.0, 0.2681], ["Si", 0.25, 0.25, 0.2681], ["Si", 0.0, 0.5, 0.2681], ["Si", 0.25, 0.75, 0.2681], ["Si", 0.5, 0.0, 0.2681], ["Si", 0.75, 0.25, 0.2681], ["Si", 0.5, 0.5, 0.2681], ["Si", 0.75, 0.75, 0.2681], ["Si", 0.125, 0.375, 0.2234], ["Si", 0.375, 0.125, 0.2234], ["Si", 0.125, 0.875, 0.2234], ["Si", 0.375, 0.625, 0.2234], ["Si", 0.625, 0.375, 0.2234], ["Si", 0.875, 0.125, 0.2234], ["Si", 0.625, 0.875, 0.2234], ["Si", 0.875, 0.625, 0.2234], ["Si", 0.0, 0.25, 0.1787], ["Si", 0.25, 0.0, 0.1787], ["Si", 0.0, 0.75, 0.1787], ["Si", 0.25, 0.5, 0.1787], ["Si", 0.5, 0.25, 0.1787], ["Si", 0.75, 0.0, 0.1787], ["Si", 0.5, 0.75, 0.1787], ["Si", 0.75, 0.5, 0.1787], ["Si", 0.125, 0.125, 0.134], ["Si", 0.375, 0.375, 0.134], ["Si", 0.125, 0.625, 0.134], ["Si", 0.375, 0.875, 0.134], ["Si", 0.625, 0.125, 0.134], ["Si", 0.875, 0.375, 0.134], ["Si", 0.625, 0.625, 0.134], ["Si", 0.875, 0.875, 0.134], ["Si", 0.9957, 0.0031, 0.0871], ["Si", 0.2464, 0.2518, 0.0871], ["Si", 0.9946, 0.5049, 0.0921], ["Si", 0.2498, 0.7496, 0.0888], ["Si", 0.493, 0.0078, 0.086], ["Si", 0.7516, 0.247, 0.0913], ["Si", 0.4935, 0.5053, 0.0895], ["Si", 0.743, 0.7596, 0.0878], ["Si", 0.1087, 0.3772, 0.0472], ["Si", 0.3714, 0.1403, 0.0369], ["Si", 0.1222, 0.8737, 0.0444], ["Si", 0.3701, 0.6242, 0.0413], ["Si", 0.6234, 0.3743, 0.0517], ["Si", 0.8668, 0.1287, 0.0415], ["Si", 0.6166, 0.882, 0.0397], ["Si", 0.8769, 0.6341, 0.0481], ["Si", 0.9592, 0.2884, 0.9994], ["Si", 0.2609, 0.9805, 0.9991], ["Si", 0.0173, 0.7275, 0.9994], ["Si", 0.2139, 0.512, 0.0025], ["Si", 0.5261, 0.2629, 0.9959], ["Si", 0.715, 0.0362, 0.9956], ["Si", 0.4713, 0.7727, 0.9944], ["Si", 0.7567, 0.4938, 0.0112], ["O", 0.9032, 0.8024, 0.6635], ["O", 0.5262, 0.7703, 0.7548], ["O", 0.49, 0.7348, 0.5635], ["O", 0.2542, 0.4215, 0.9633], ["Ti", 0.5457, 0.5311, 0.9364], ["O", 0.267, 0.0811, 0.6933], ["O", 0.2755, 0.354, 0.6703], ["O", 0.2816, 0.6674, 0.7399], ["O", 0.4951, 0.2368, 0.5524], ["O", 0.96, 0.681, 0.8463], ["O", 0.8193, 0.1516, 0.7838], ["O", 0.5389, 0.0478, 0.7141], ["Zr", 0.9331, 0.1871, 0.73], ["O", 0.5297, 0.2482, 0.6554], ["Ti", 0.4596, 0.9244, 0.7471], ["O", 0.9883, 0.2949, 0.6605], ["Ti", 0.2561, 0.472, 0.6202], ["Zr", 0.1577, 0.7088, 0.5483], ["O", 0.1157, 0.5675, 0.7989], ["Ti", 0.1831, 0.9276, 0.8988], ["O", 0.8288, 0.536, 0.6367], ["Ti", 0.6713, 0.1165, 0.8591], ["O", 0.7598, 0.7338, 0.7995], ["O", 0.5772, 0.5274, 0.7011], ["Ti", 0.2795, 0.5624, 0.7896], ["O", 0.503, 0.3673, 0.957], ["O", 0.8773, 0.4605, 0.8906], ["O", 0.2067, 0.7166, 0.4873], ["O", 0.741, 0.7345, 0.5875], ["O", 0.3923, 0.564, 0.9054], ["O", 0.5988, 0.4745, 0.8028], ["O", 0.1758, 0.7593, 0.901], ["O", 0.1375, 0.1219, 0.453], ["O", 0.7926, 0.7997, 0.4922], ["O", 0.3712, 0.8714, 0.4579], ["O", 0.1569, 0.8191, 0.6726], ["O", 0.5924, 0.98, 0.7948], ["Ti", 0.9083, 0.3016, 0.8993], ["Zr", 0.4633, 0.6857, 0.7007], ["O", 0.541, 0.0636, 0.8852], ["O", 0.1798, 0.0803, 0.6132], ["Zr", 0.9472, 0.4712, 0.6766], ["O", 0.9949, 0.2521, 0.9491], ["O", 0.4631, 0.9688, 0.6154], ["Ti", 0.2282, 0.1248, 0.7532], ["O", 0.6688, 0.5665, 0.9771], ["O", 0.1186, 0.6213, 0.9864], ["O", 0.3817, 0.4489, 0.7503], ["O", 0.4583, 0.5019, 0.4968], ["Zr", 0.6499, 0.1399, 0.758], ["Zr", 0.153, 0.2175, 0.6586], ["O", 0.8398, 0.5078, 0.7973], ["O", 0.4351, 0.4387, 0.6155], ["O", 0.0471, 0.1932, 0.5398], ["O", 0.1223, 0.2453, 0.7284], ["O", 0.5621, 0.211, 0.8187], ["Zr", 0.7749, 0.5752, 0.8556], ["Zr", 0.2967, 0.4044, 0.8995], ["Ti", 0.4715, 0.3663, 0.7962], ["Ti", 0.1193, 0.6355, 0.8607], ["Ti", 0.6652, 0.8378, 0.8278], ["Zr", 0.3892, 0.095, 0.8453], ["O", 0.9525, 0.7801, 0.9553], ["O", 0.2907, 0.676, 0.8355], ["O", 0.3349, 0.2126, 0.7866], ["Ti", 0.8389, 0.8206, 0.5502], ["O", 0.1787, 0.3403, 0.5931], ["O", 0.7634, 0.2185, 0.8926], ["O", 0.6311, 0.5054, 0.8899], ["Ti", 0.1791, 0.6546, 0.6899], ["O", 0.2562, 0.2891, 0.4949], ["O", 0.6873, 0.9084, 0.6455], ["O", 0.3472, 0.2339, 0.8827], ["O", 0.567, 0.7163, 0.6477], ["O", 0.8775, 0.3679, 0.4615], ["Ti", 0.3952, 0.7392, 0.8832], ["Zr", 0.0692, 0.0146, 0.5588], ["Zr", 0.623, 0.1096, 0.5339], ["O", 0.7337, 0.1967, 0.4938], ["O", 0.5787, 0.3121, 0.7403], ["Zr", 0.8558, 0.8684, 0.9088], ["O", 0.1946, 0.062, 0.8542], ["O", 0.0689, 0.0765, 0.778], ["O", 0.9129, 0.9574, 0.5776], ["O", 0.0474, 0.5857, 0.72], ["O", 0.5239, 0.7591, 0.8498], ["O", 0.8516, 0.3927, 0.9891], ["Zr", 0.2939, 0.947, 0.6409], ["O", 0.498, 0.7229, 0.9444], ["O", 0.516, 0.0374, 0.4889], ["O", 0.7634, 0.9675, 0.8549], ["O", 0.0078, 0.9509, 0.8786], ["O", 0.059, 0.463, 0.5036], ["O", 0.3491, 0.9111, 0.8813], ["O", 0.191, 0.003, 0.9519], ["O", 0.6188, 0.1479, 0.9825], ["Zr", 0.7562, 0.6971, 0.6541], ["O", 0.3684, 0.8805, 0.9875], ["Zr", 0.9418, 0.6573, 0.7738], ["O", 0.3322, 0.9827, 0.7795], ["Ti", 0.5825, 0.8445, 0.5959], ["O", 0.6682, 0.9377, 0.5556], ["O", 0.2007, 0.8664, 0.5793], ["Zr", 0.4545, 0.386, 0.6889], ["O", 0.1109, 0.5483, 0.6427], ["O", 0.3271, 0.5961, 0.6641], ["O", 0.7715, 0.9765, 0.9512], ["O", 0.6837, 0.1758, 0.5978], ["O", 0.1381, 0.4888, 0.8844], ["Ti", 0.1335, 0.3283, 0.5333], ["Ti", 0.0061, 0.8861, 0.6958], ["O", 0.0019, 0.0531, 0.6891], ["Zr", 0.7113, 0.4708, 0.7482], ["O", 0.9802, 0.724, 0.5519], ["Ti", 0.0373, 0.0805, 0.837], ["O", 0.9981, 0.2313, 0.8548], ["O", 0.0334, 0.9536, 0.4972], ["O", 0.2756, 0.57, 0.5693], ["O", 0.74, 0.7466, 0.8839], ["O", 0.3902, 0.8614, 0.6933], ["O", 0.7605, 0.1355, 0.7008], ["O", 0.6318, 0.6313, 0.4633], ["O", 0.8103, 0.6139, 0.7193], ["O", 0.9847, 0.8266, 0.7505], ["Ti", 0.569, 0.3133, 0.5958], ["O", 0.3525, 0.4405, 0.8303], ["Zr", 0.6407, 0.078, 0.6542], ["Zr", 0.4794, 0.5558, 0.5585], ["O", 0.8511, 0.3642, 0.7246], ["O", 0.6279, 0.4539, 0.5714]]}, "structure_after_r2scan": {"lattice_angstrom": [[10.88, 0.0, 0.0], [0.0, 10.88, 0.0], [0.0, 0.0, 30.44]], "sites_fractional": [["Si", 0.0377, 0.0074, 0.4458], ["Si", 0.2339, 0.2289, 0.4438], ["Si", 0.9895, 0.4604, 0.4529], ["Si", 0.2715, 0.766, 0.4413], ["Si", 0.4732, 0.9717, 0.4429], ["Si", 0.7766, 0.2596, 0.4475], ["Si", 0.5253, 0.5269, 0.4487], ["Si", 0.7349, 0.7303, 0.4481], ["Si", 0.1259, 0.3721, 0.4016], ["Si", 0.3798, 0.125, 0.4011], ["Si", 0.1292, 0.8694, 0.3981], ["Si", 0.3816, 0.6208, 0.4015], ["Si", 0.6284, 0.3727, 0.4067], ["Si", 0.8812, 0.1151, 0.4047], ["Si", 0.6271, 0.87, 0.4026], ["Si", 0.8846, 0.6188, 0.4089], ["Si", 0.9987, 0.246, 0.3576], ["Si", 0.2515, 0.0024, 0.356], ["Si", 0.9968, 0.7443, 0.3583], ["Si", 0.2504, 0.4996, 0.3578], ["Si", 0.5042, 0.2536, 0.3584], ["Si", 0.7506, 0.9989, 0.3585], ["Si", 0.5012, 0.7495, 0.3565], ["Si", 0.7533, 0.4997, 0.3603], ["Si", 0.125, 0.125, 0.3127], ["Si", 0.375, 0.375, 0.3127], ["Si", 0.125, 0.625, 0.3127], ["Si", 0.375, 0.875, 0.3127], ["Si", 0.625, 0.125, 0.3127], ["Si", 0.875, 0.375, 0.3127], ["Si", 0.625, 0.625, 0.3127], ["Si", 0.875, 0.875, 0.3127], ["Si", 0.0, 0.0, 0.2681], ["Si", 0.25, 0.25, 0.2681], ["Si", 0.0, 0.5, 0.2681], ["Si", 0.25, 0.75, 0.2681], ["Si", 0.5, 0.0, 0.2681], ["Si", 0.75, 0.25, 0.2681], ["Si", 0.5, 0.5, 0.2681], ["Si", 0.75, 0.75, 0.2681], ["Si", 0.125, 0.375, 0.2234], ["Si", 0.375, 0.125, 0.2234], ["Si", 0.125, 0.875, 0.2234], ["Si", 0.375, 0.625, 0.2234], ["Si", 0.625, 0.375, 0.2234], ["Si", 0.875, 0.125, 0.2234], ["Si", 0.625, 0.875, 0.2234], ["Si", 0.875, 0.625, 0.2234], ["Si", 0.0, 0.25, 0.1787], ["Si", 0.25, 0.0, 0.1787], ["Si", 0.0, 0.75, 0.1787], ["Si", 0.25, 0.5, 0.1787], ["Si", 0.5, 0.25, 0.1787], ["Si", 0.75, 0.0, 0.1787], ["Si", 0.5, 0.75, 0.1787], ["Si", 0.75, 0.5, 0.1787], ["Si", 0.125, 0.125, 0.134], ["Si", 0.375, 0.375, 0.134], ["Si", 0.125, 0.625, 0.134], ["Si", 0.375, 0.875, 0.134], ["Si", 0.625, 0.125, 0.134], ["Si", 0.875, 0.375, 0.134], ["Si", 0.625, 0.625, 0.134], ["Si", 0.875, 0.875, 0.134], ["Si", 0.9979, 0.0012, 0.0875], ["Si", 0.2482, 0.2505, 0.0872], ["Si", 0.9963, 0.5036, 0.092], ["Si", 0.2511, 0.749, 0.0886], ["Si", 0.495, 0.0063, 0.0858], ["Si", 0.7516, 0.2473, 0.0916], ["Si", 0.4948, 0.5046, 0.0896], ["Si", 0.7451, 0.7583, 0.0876], ["Si", 0.1124, 0.3764, 0.047], ["Si", 0.3749, 0.1407, 0.0365], ["Si", 0.1252, 0.8739, 0.0439], ["Si", 0.3725, 0.6231, 0.0408], ["Si", 0.6255, 0.3757, 0.0513], ["Si", 0.8694, 0.1282, 0.0429], ["Si", 0.6197, 0.8808, 0.0389], ["Si", 0.8797, 0.6336, 0.0475], ["Si", 0.962, 0.2857, 0.0012], ["Si", 0.2678, 0.9788, 0.9997], ["Si", 0.0231, 0.7257, 0.9997], ["Si", 0.2169, 0.5117, 0.0025], ["Si", 0.5301, 0.2629, 0.9959], ["Si", 0.7181, 0.0392, 0.9973], ["Si", 0.474, 0.7706, 0.9945], ["Si", 0.7628, 0.4905, 0.011], ["O", 0.9035, 0.8003, 0.6652], ["O", 0.5269, 0.7643, 0.7529], ["O", 0.4947, 0.7243, 0.5636], ["O", 0.2596, 0.4229, 0.9625], ["Ti", 0.5562, 0.5283, 0.9356], ["O", 0.2639, 0.0725, 0.6934], ["O", 0.2787, 0.3373, 0.6682], ["O", 0.2818, 0.6649, 0.7392], ["O", 0.4959, 0.2288, 0.5527], ["O", 0.9715, 0.683, 0.8466], ["O", 0.817, 0.1532, 0.7851], ["O", 0.5424, 0.0425, 0.7134], ["Zr", 0.9339, 0.1847, 0.732], ["O", 0.5361, 0.2437, 0.6549], ["Ti", 0.4615, 0.9177, 0.7454], ["O", 0.985, 0.2886, 0.6635], ["Ti", 0.2554, 0.4606, 0.6196], ["Zr", 0.1581, 0.7018, 0.5467], ["O", 0.1196, 0.5675, 0.7993], ["Ti", 0.1972, 0.9276, 0.8997], ["O", 0.8297, 0.5325, 0.6381], ["Ti", 0.6831, 0.1244, 0.8598], ["O", 0.7725, 0.7521, 0.7991], ["O", 0.5782, 0.5215, 0.7008], ["Ti", 0.2827, 0.5603, 0.7893], ["O", 0.5081, 0.3653, 0.9551], ["O", 0.8987, 0.4638, 0.8952], ["O", 0.2081, 0.7125, 0.4862], ["O", 0.7449, 0.7303, 0.5884], ["O", 0.4064, 0.5584, 0.9021], ["O", 0.5856, 0.4719, 0.7999], ["O", 0.194, 0.7589, 0.9013], ["O", 0.1375, 0.1174, 0.4528], ["O", 0.7917, 0.7945, 0.4919], ["O", 0.3695, 0.8706, 0.4575], ["O", 0.1584, 0.8089, 0.671], ["O", 0.5944, 0.9763, 0.7948], ["Ti", 0.9186, 0.3019, 0.9025], ["Zr", 0.4621, 0.6786, 0.7], ["O", 0.5549, 0.0616, 0.8846], ["O", 0.1773, 0.0729, 0.6129], ["Zr", 0.945, 0.4663, 0.6787], ["O", 0.0017, 0.2447, 0.9511], ["O", 0.4601, 0.9585, 0.6132], ["Ti", 0.23, 0.118, 0.7533], ["O", 0.6769, 0.564, 0.9758], ["O", 0.1219, 0.6193, 0.9847], ["O", 0.3774, 0.4435, 0.7485], ["O", 0.4586, 0.4956, 0.4955], ["Zr", 0.6494, 0.1355, 0.7587], ["Zr", 0.1485, 0.2065, 0.6595], ["O", 0.8311, 0.5166, 0.8009], ["O", 0.4341, 0.4298, 0.614], ["O", 0.0455, 0.1883, 0.5378], ["O", 0.1245, 0.2394, 0.7293], ["O", 0.5672, 0.2089, 0.8189], ["Zr", 0.7968, 0.5806, 0.8621], ["Zr", 0.3079, 0.4015, 0.9002], ["Ti", 0.4654, 0.3591, 0.7946], ["Ti", 0.1322, 0.6366, 0.861], ["Ti", 0.6772, 0.8451, 0.8304], ["Zr", 0.4021, 0.0906, 0.845], ["O", 0.9598, 0.7807, 0.9551], ["O", 0.301, 0.674, 0.8346], ["O", 0.3411, 0.2059, 0.785], ["Ti", 0.8401, 0.8149, 0.5494], ["O", 0.1738, 0.3341, 0.5922], ["O", 0.7699, 0.2282, 0.8942], ["O", 0.6462, 0.5066, 0.8889], ["Ti", 0.1788, 0.645, 0.69], ["O", 0.2535, 0.2857, 0.4941], ["O", 0.6869, 0.9039, 0.6452], ["O", 0.3601, 0.2315, 0.8808], ["O", 0.568, 0.7107, 0.6476], ["O", 0.8756, 0.3656, 0.4617], ["Ti", 0.4066, 0.7379, 0.8837], ["Zr", 0.07, 0.0097, 0.5564], ["Zr", 0.6242, 0.1033, 0.5325], ["O", 0.7324, 0.1932, 0.4928], ["O", 0.5766, 0.3056, 0.7397], ["Zr", 0.8664, 0.8782, 0.9114], ["O", 0.2068, 0.0598, 0.8542], ["O", 0.0696, 0.0743, 0.7799], ["O", 0.9149, 0.9524, 0.5764], ["O", 0.0469, 0.5811, 0.7211], ["O", 0.5352, 0.7596, 0.8504], ["O", 0.8553, 0.3886, 0.9878], ["Zr", 0.2922, 0.9388, 0.6386], ["O", 0.502, 0.7193, 0.944], ["O", 0.5168, 0.033, 0.4882], ["O", 0.7768, 0.9767, 0.8554], ["O", 0.0214, 0.9507, 0.8799], ["O", 0.0578, 0.4608, 0.5024], ["O", 0.3626, 0.9113, 0.8806], ["O", 0.2003, 0.0058, 0.9517], ["O", 0.6236, 0.15, 0.9817], ["Zr", 0.7565, 0.6943, 0.6547], ["O", 0.3716, 0.8776, 0.9851], ["Zr", 0.9441, 0.6584, 0.775], ["O", 0.3358, 0.9761, 0.7785], ["Ti", 0.5829, 0.8383, 0.5954], ["O", 0.6682, 0.9308, 0.5551], ["O", 0.2018, 0.8593, 0.5781], ["Zr", 0.4546, 0.3799, 0.6881], ["O", 0.1113, 0.5355, 0.6447], ["O", 0.3279, 0.5804, 0.6653], ["O", 0.7802, 0.9852, 0.9523], ["O", 0.6868, 0.1688, 0.5971], ["O", 0.1505, 0.4914, 0.8845], ["Ti", 0.1303, 0.3248, 0.5319], ["Ti", 0.0121, 0.8815, 0.6958], ["O", 0.0059, 0.0491, 0.6904], ["Zr", 0.7081, 0.4696, 0.7501], ["O", 0.9808, 0.7184, 0.551], ["Ti", 0.0484, 0.0807, 0.8394], ["O", 0.0073, 0.2315, 0.8573], ["O", 0.0295, 0.9496, 0.4955], ["O", 0.2739, 0.5629, 0.5696], ["O", 0.7527, 0.7549, 0.8856], ["O", 0.391, 0.8553, 0.6919], ["O", 0.7651, 0.1298, 0.7018], ["O", 0.6309, 0.6284, 0.4629], ["O", 0.8111, 0.6107, 0.7209], ["O", 0.9952, 0.8231, 0.7506], ["Ti", 0.5723, 0.3059, 0.5953], ["O", 0.3463, 0.4336, 0.8287], ["Zr", 0.6479, 0.075, 0.6547], ["Zr", 0.4786, 0.5461, 0.5573], ["O", 0.8522, 0.3623, 0.7283], ["O", 0.6287, 0.4469, 0.5706]]}, "definitions": "The barrier for holes is the channel's valence edge less the insulator's, and that for electrons is the insulator's conduction edge less the channel's. By our own rule, the glass's valence edge passes over one filled level for every 20 anions, which in oxides usually puts it 0.2 to 0.7 eV under the highest, and with nitrogen can put it further. Its conduction edge passes over up to as many empty levels that are spread over fewer than ten atoms.", "run_times": ["r²SCAN and HSE06 on the channel's crystal in our DFT code (8 atoms): 26 s on 16 vCPUs (Intel Xeon).", "melt, quench and vibrations of the glass with PET-MAD, 6 runs (102 atoms): 2,194 to 2,391 s each on 4 vCPUs (AMD EPYC).", "r²SCAN relaxation of the glass in our DFT code, 6 runs (102 atoms): 197 to 499 s each on 16 vCPUs (AMD EPYC, Intel Xeon).", "levels of the glass in our DFT code, once with HSE06 and twice with dielectric-dependent PBE0, 6 runs (102 atoms): 235 to 351 s each on 16 vCPUs (AMD EPYC, Intel Xeon).", "melt and quench of the insulator on the channel with PET-MAD, 10 runs (218 atoms): 536 to 1,252 s each on 16 vCPUs (AMD EPYC, Intel Xeon).", "r²SCAN relaxation of the stack in our DFT code, 10 runs (218 atoms): 169 to 551 s each on 16 vCPUs (AMD EPYC, Intel Xeon)."]}